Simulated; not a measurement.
{"fragment": "CH3CHCH", "formula": "C3H5", "face": "CoSi(100)", "about": "Part of a network of reactions for the thermal atomic layer deposition of CoSi on itself. The slab was cut from the crystal at rev-vdW-DF2's lattice (a = 4.419 Å), and is 7.5 Å thick, with its lowest 50% of atoms held and Co and Si outermost. In rev-vdW-DF2 it had the lowest surface energy, by only 1 to 3%, of 29 endings of 6 low-index faces that aren't polar, each in its smallest cell, at chemical potentials midway between those of the film's equilibria with its two neighbouring solids. In rev-vdW-DF2's tests of this slab with Cl, CO and an adatom, a finer k-mesh than the energies' moved an energy of adsorption by up to 0.008 eV (0.5%), a wider cell (where the site was the same) by 0.005 eV (0.3%), and more held layers by 0.01 eV (0.7%), where the percentages are of those energies' mean size. The clean slab has no moment in rev-vdW-DF2, but r²SCAN+rVV10 has a magnetic state that is 20 meV an atom lower, which isn't used.", "method": "Plane-wave PAW DFT. rev-vdW-DF2 made the structures and vibrations, from starts that learned potentials proposed, and r²SCAN+rVV10, optB88-vdW and RPBE are single points on those structures. optB88-vdW is close kin to rev-vdW-DF2, so their agreement shows little, and RPBE has no dispersion, so it binds large fragments too weakly. A star marks what is adsorbed. Each fragment is alone in its cell on a clean face, where a film that grows is crowded and rough. Energies are electronic, with no zero-point energy unless they say so. The slab is Co48Si48, with its lowest 48 atoms held, in a cell of 1.17 nm² by 25 Å, with a dipole correction. Its k-mesh is 2×2 shifted for structures and 3×3 for energies, which are extrapolated from a Gaussian smearing of 0.2 eV. Each energy had a search for lower electronic states. rev-vdW-DF2's also tested for a magnet, and the other methods have spin only where it found one. Free molecules and solids were relaxed in rev-vdW-DF2 too, in cells and meshes of their own, and each method has one cutoff for them and the slab. Atoms count as bonded within 1.22 times the sum of their covalent radii plus 0.1 Å, and hollows of different stacking aren't told apart. Wavenumbers are with the slab held still, so by the reduced mass the stretch of a bond to one of its atoms is too low, by up to about half where that atom is much the lighter.", "search": "The learned potential PET-MAD relaxed 112 starts, which were made by docking it at random sites. It then tried 64 changes to the lowest. Another learned potential relaxed 144 more starts. DFT relaxed 3 of the proposed structures.", "known_errors": ["Against 9 binding energies of H, O and small molecules on Ru, Rh and Ir, derived from measurements, the mean absolute error was 0.33 eV (29% of the mean size) in rev-vdW-DF2, 0.49 (43%) in r²SCAN+rVV10, 0.33 (29%) in optB88-vdW and 0.29 (25%) in RPBE. In rev-vdW-DF2, all of them were too strong. RPBE's error is mostly that of NH₃ and two alkanes, which it binds too weakly or not at all. In rev-vdW-DF2, 7 differences between them of over 0.2 eV (0.61 on average) were 25% off, and 100% had the right sign. So rev-vdW-DF2 missed our pass mark (0.2 eV and 25%, with differences under 50% off and 85% right in sign). Trends between faces are barely tested. No measured case had a halogen, a precursor or a large ligand, or was on Mo or a compound.", "A random 75 early fragments were searched again, about three times as hard and from another seed. In rev-vdW-DF2 that found a state over 0.1 eV lower (3% of a mean formation energy) in 6 of them, by at most 0.8 eV. The larger ones among them had had about 50 to 65 starts on PET-MAD, where later ones have 112."], "formation_energy_eV": {"reaction": "3 CH4(g) → CH3CHCH* + 3.5 H2(g)", "rev-vdW-DF2": 1.83, "r²SCAN+rVV10": 2.04, "optB88-vdW": 1.82, "RPBE": 2.81, "range": "0.99 eV, 47% of their mean size (0.22 eV without RPBE)", "signs": "agree"}, "in_rev-vdW-DF2": {"bonded": "C to 1 Co and 1 Si; C to 1 Co", "bonds_to_the_slab_Å": {"C1–Si(s)": [1.88], "C1–Co(s)": [2.05], "C3–Co(s)": [2.11]}, "own_bonds_Å": {"C1–H2": 1.1, "C1–C3": 1.41, "C3–H4": 1.1, "C3–C5": 1.5, "C5–H6": 1.1, "C5–H7": 1.1, "C5–H8": 1.1}, "bader_charge_e": -0.8, "bader_charges_e": {"C1": -0.81, "H2": 0.04, "C3": -0.1, "H4": 0.02, "C5": 0.04, "H6": 0.01, "H7": 0.0, "H8": 0.01}, "work_function_eV": {"clean": 4.79, "with_it": 4.54}, "d_band_centre_of_the_bonded_atoms_when_clean_eV": -1.05, "largest_move_of_a_slab_atom_Å": 0.17, "wavenumbers_cm-1": "74 128 205 240 290 340 444 646 815 870 925 1003 1040 1170 1209 1352 1394 1424 1447 2916 2976 2995 3003 3016", "poses_and_their_eV_above_it_on_the_structures_mesh": [["C to 1 Co and 1 Si; C to 1 Co", 0.0], ["C to 1 Co and 1 Si; C to 1 Co", 0.07], ["C to 1 Co and 1 Si; C to 1 Co", 0.28]], "structure_Å": "C1 0.00 0.00 1.55; H2 -0.44 -0.90 2.00; C3 1.26 0.44 2.00; H4 1.51 1.50 1.86; C5 2.01 -0.25 3.10; H6 3.10 -0.18 2.94; H7 1.74 -1.31 3.17; H8 1.79 0.23 4.07; Si(s) -0.91 0.83 0.13; Co(s) 1.35 -0.33 0.04"}, "run_times": ["a search for a fragment's poses with the learned potential PET-MAD (104 atoms): 473 s on 16 vCPUs (AMD EPYC).", "relaxations with a learned potential, and not DFT (104 atoms): 21 s on one shared H100.", "rev-vdW-DF2 relaxation of a slab, 4 runs (96 to 104 atoms): 26 to 179 s each on 16 vCPUs (AMD EPYC, Intel Xeon).", "rev-vdW-DF2 single point on a slab, with a search for lower electronic states, 3 runs (96 to 104 atoms): 18 to 1,309 s each on 16 vCPUs (AMD EPYC, Intel Xeon).", "r²SCAN+rVV10 single point on a slab, with a search for lower electronic states, 2 runs (96 to 104 atoms): 173 to 181 s each on 16 vCPUs (AMD EPYC).", "optB88-vdW single point on a slab, with a search for lower electronic states, 2 runs (96 to 104 atoms): 42 to 50 s each on 16 vCPUs (AMD EPYC).", "RPBE single point on a slab, with a search for lower electronic states, 2 runs (96 to 104 atoms): 36 to 76 s each on 16 vCPUs (AMD EPYC, Intel Xeon).", "rev-vdW-DF2 force constants of an adsorbate by finite differences in the DFT code, 2 runs (104 atoms): 330 to 490 s each on 16 vCPUs (AMD EPYC)."]}